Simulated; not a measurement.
{"formula": "LuNiSi3", "space_group": "Cmmm", "property": "relaxed structure and ground state", "method": {"name": "PBE", "program": "dft", "in_general": "The crystal is relaxed with density functional theory in a plane-wave PAW code, using PBE, a GGA functional, with spin. DFT starts from a learned potential's guess (PET-MAD or PET-OMat) where that lies near the starting structure, and from the starting structure too where the guess goes far. A few collinear magnetic orders are tried wherever a moment survives, and the relaxation keeps the starting symmetry unless such an order lowers it. All this is at 0 K, for perfectly ordered crystals, without zero-point energy, spin–orbit coupling, a Hubbard U or long-range dispersion forces."}, "values": {"volume_Å3_per_atom": 15.89, "density_g_per_cm3": 6.64, "formation_energy_eV_per_atom": -0.648, "band_gap_eV": 0.0, "magnetic_order": "none"}, "structure": {"cell": {"a": 3.9, "b": 20.892, "c": 3.901}, "sites": [["Lu", "4i", 0, 0.1694, 0], ["Ni", "4j", 0, 0.3887, 0.5], ["Si", "4i", 0, 0.4436, 0], ["Si", "4j", 0, 0.0565, 0.5], ["Si", "4j", 0, 0.2819, 0.5]], "relaxed_in": "PBE", "starting_structure": "a calculated one, made by putting other elements into a structure from the Materials Project or the Crystallography Open Database and relaxing it with the learned potential PET-OMat", "before_relaxation": {"space_group": "Cmmm", "cell": {"a": 3.9, "b": 20.85, "c": 3.896}, "sites": [["Lu", "4i", 0, 0.1686, 0], ["Ni", "4j", 0, 0.3879, 0.5], ["Si", "4i", 0, 0.4437, 0], ["Si", "4j", 0, 0.0565, 0.5], ["Si", "4j", 0, 0.2814, 0.5]]}}, "notes_on_the_results": {"notes": ["Relaxed LuNiSi₃: space group Cmmm, 10 atoms in the primitive cell, 15.89 Å³ per atom, 6.64 g/cm³", "Neighbours: Lu has 10 Si (4 at 2.94, 2 at 3.05 and 4 at 3.06 Å) and 4 Ni at 3.01 Å. Ni has 5 Si (1 at 2.23 and 4 at 2.26 Å) and 4 Lu at 3.01 Å. Si1 has 2 Ni at 2.26 Å, 1 Si at 2.36 Å and 2 Lu at 3.06 Å [4 more Si at 2.76 Å]. Si2 has 2 Ni at 2.26 Å, 1 Si at 2.36 Å and 2 Lu at 3.06 Å [4 more Si at 2.76 Å]. Si3 has 1 Ni at 2.23 Å, 2 Si at 2.36 Å and 6 Lu (4 at 2.94 and 2 at 3.05 Å). The shortest Lu–Lu distance is 3.89 Å and Ni–Ni 3.90 Å.", "Formation energy: −0.648 eV per atom, from hcp Lu (space group P6_3/mmc), ferromagnetic fcc Ni (space group Fm-3m) and Si (space group Fd-3m).", "Magnetism: no moments. No lower state came from starting with parallel spins.", "Band gap (PBE): none, so it is a metal. The density of states at the Fermi level, averaged over about 0.1 eV, is 0.24 per eV per atom."]}, "run_times": {"this_calculation": ["The learned potential PET-OMat, first guess at the structure, which DFT may not use (10 atoms): 8 s on 4 vCPUs (AMD EPYC).", "PBE single point, 5 runs (10 atoms): from 9 s (60 k-points, spin-polarised) to 30 s (640 k-points) on 4 vCPUs (Intel Xeon), summing to 86 s.", "PBE relaxation (10 atoms, 240 k-points, 6 steps): 32 s on 4 vCPUs (Intel Xeon).", "PBE relaxation (10 atoms, 640 k-points, 4 steps): 9 s on 16 vCPUs (AMD EPYC).", "PBE single point with band energies (10 atoms, 280 k-points, bands at 270 k-points): 9 s on 16 vCPUs (AMD EPYC).", "Together these used 13 vCPU-minutes."]}}